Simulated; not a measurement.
{"formula": "HfTeO5", "space_group": "C2/c", "property": "orbital make-up of the electronic states", "method": {"name": "r²SCAN, with Löwdin's projections of the states", "program": "our DFT code", "known_error": "In our tests on 61 crystals, our DFT code and VASP agreed within 0.05 eV on a centre and 1 point on a share nine times in ten, but another choice of orbitals often changes a share by 10 to 60% of itself, and typically moves a centre by 0.1 eV, or by 0.3 for an early metal's d and 0.7 for a metal's p."}, "notes": ["Our DFT code projects the states on free atoms' orbitals, made orthogonal by Löwdin's method, and our own script averages over energy, so counts and shares are approximate.", "A shell's centre is the mean energy of the middle 80% of its filled states, over all its element's atoms, and its marks are the means around their 10% and 90% points. Its count includes its share of the bonds, so a formally empty shell has one too.", "What a shell has below the lowest energy that is counted, as in the 2s bands of N, O and F, is left out, so its count can be short.", "Energies are from the valence-band top, and states are counted down to −12 eV, or −17 for Te 5s. A shell may have gaps between its marks, so its centre is a mean and needn't be a level. Weight in a distant band can pull a mark far out, and the centre too.", "The shares of the highest filled and the lowest empty state are means over any states that are degenerate with them. Those within 0.3 eV can differ, since a flatter band nearby can outweigh that state.", "The rest of the states lies in shells that aren't named, such as most elements' outer s, or in no orbital, as between the atoms. Most metals' empty p shells aren't projected on, so their neighbours' counts and shares take in part of that weight.", "These states are calculated without spin–orbit coupling, which would split Hf 5d and Te 5p.", "The remaining notes are on the crystal's structure and ground state.", "The gap in r²SCAN is typically 20 to 30% too narrow, by our tests."], "structure": {"cell": {"a": 8.514, "b": 6.193, "c": 7.339, "beta": 115.41}, "sites": [["Hf", "4e", 0, 0.4636, 0.25], ["Te", "4a", 0, 0, 0], ["O", "4e", 0, 0.1047, 0.25], ["O", "8f", 0.0122, 0.3045, 0.966], ["O", "8f", 0.2409, 0.023, 0.6256]], "relaxed_in": "r²SCAN", "starting_structure": "a calculated one from the Alexandria database"}, "values": {"filled_shells": {"Hf 5d": {"electrons_per_atom": 1.7, "centre_eV": -3.71, "lower_mark_eV": -6.8, "upper_mark_eV": -1.7}, "Te 5s": {"electrons_per_atom": 0.6, "centre_eV": -10.14, "lower_mark_eV": -11.3, "upper_mark_eV": -6.9}, "Te 5p": {"electrons_per_atom": 1.2, "centre_eV": -6.19, "lower_mark_eV": -8.7, "upper_mark_eV": -3.7}, "O 2p": {"electrons_per_atom": 5.0, "centre_eV": -2.95, "lower_mark_eV": -6.6, "upper_mark_eV": -0.9}}, "shares_within_0.3_eV_of_the_valence_band_top_percent": {"O 2p": 98, "Hf 5d": 1, "the rest": 1}, "shares_within_0.3_eV_of_the_conduction_band_bottom_percent": {"Te 5s": 33, "O 2p": 32, "Hf 5d": 15, "the rest": 19}, "shares_of_the_highest_filled_state_percent": {"O 2p": 99, "Hf 5d": 1}, "shares_of_the_lowest_empty_state_percent": {"Te 5s": 32, "O 2p": 30, "Hf 5d": 18, "the rest": 20}}, "ground_state": {"method": "r²SCAN", "program": "our DFT code", "energy_above_hull_meV_per_atom": 0, "magnetic_order": "none"}, "run_times": {"this_property": ["Our DFT code, r²SCAN single point with density of states (14 atoms, 100 k-points, 1,296-point k-mesh for the density of states): 30 s on 16 vCPUs (AMD EPYC)."]}}